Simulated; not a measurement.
{"formula": "GdFe4B", "space_group": "P6/mmm", "property": "phonon spectrum", "method": {"name": "harmonic phonons by finite displacements in r²SCAN", "program": "The DFT code for the forces and phonopy 4.13 for the interpolation, with our own scripts for the force constants and sums", "known_error": "In our tests on crystals that r²SCAN makes magnetic metals, the highest optical frequency at Γ, without any longitudinal shift, was typically 4% from the measured one and at worst 19% (12 crystals), but it gave a stable ferromagnet (hcp Co) a large imaginary mode in two programs."}, "notes": ["The force constants are from frozen waves at 8 distinct wavevectors, on a superlattice that is at least 14 Å across.", "The k-mesh stands for a supercell 42 Å across, and not the 48 or more that we aim at in a metal, to keep within our limits on one calculation's memory and time.", "The electrons are smeared by 0.15 eV, which weakens any anomaly that comes from the Fermi surface.", "The sums over the modes are given whether or not the crystal survives to each temperature, and leave out anharmonicity, thermal expansion, the electrons' part and the spins' part.", "The forces are those of its calculated ferrimagnetic order at 0 K.", "The k-points can move a metal's low modes far: in our tests a denser mesh raised one by half in one metal, and made a large imaginary one real in another.", "An instability that the Fermi surface causes between the calculated wavevectors could be missed, as could a weak one to a uniform strain.", "The Debye temperature is that of a Debye spectrum with the same mean frequency, and can lie far from the usual one, which rests on the sound waves.", "The dispersion's lines are in the reciprocal axes of the conventional cell, and run from Γ up to the wave that doubles the primitive cell. A point with * is interpolated, which is least sure for the lowest branches, and can make a real mode imaginary.", "The remaining notes are on the crystal's structure and ground state.", "r²SCAN can give a metal moments that are too large, or that the real one lacks, and can choose the wrong order."], "structure": {"cell": {"a": 5.093, "c": 7.072}, "sites": [["Gd", "1a", 0, 0, 0], ["Gd", "1b", 0, 0, 0.5], ["Fe", "2c", "1/3", "2/3", 0], ["Fe", "6i", 0.5, 0, 0.2851], ["B", "2d", "1/3", "2/3", 0.5]], "relaxed_in": "r²SCAN", "starting_structure": "a calculated one from the Materials Project"}, "values": {"has_imaginary_modes": false, "highest_frequency_cm-1": 604, "optical_frequencies_at_gamma_cm-1": [96, 102, 102, 145, 145, 153, 165, 165, 177, 177, 199, 199, 207, 207, 214, 215, 215, 243, 243, 244, 246, 246, 259, 262, 262, 286, 295, 450, 450, 486, 486, 569, 604], "frequencies_at_zone_boundary_cm-1": {"A": [67, 67, 72, 72, 92, 121, 148, 148, 148, 163, 163, 193, 193, 196, 198, 202, 202, 203, 208, 208, 209, 246, 246, 247, 247, 257, 257, 270, 281, 310, 455, 455, 486, 486, 579, 597], "M": [77, 91, 105, 106, 122, 122, 129, 130, 175, 177, 179, 181, 192, 200, 200, 202, 203, 208, 212, 213, 216, 227, 228, 230, 235, 242, 249, 277, 287, 298, 464, 465, 479, 482, 576, 595], "L": [92, 95, 95, 100, 119, 122, 142, 151, 154, 155, 163, 172, 192, 195, 206, 208, 212, 213, 214, 215, 218, 227, 230, 236, 241, 247, 252, 271, 272, 294, 463, 465, 483, 484, 582, 593]}, "dispersion_cm-1": {"(ζ, 0, 0)": {"ζ = 0": [0, 0, 0, 96, 102, 102, 145, 145, 153, 165, 165, 177, 177, 199, 199, 207, 207, 214, 215, 215, 243, 243, 244, 246, 246, 259, 262, 262, 286, 295, 450, 450, 486, 486, 569, 604], "ζ = 1/4*": [56, 58, 90, 102, 104, 106, 137, 142, 152, 173, 178, 182, 183, 200, 201, 201, 203, 205, 220, 220, 232, 233, 234, 239, 245, 246, 249, 281, 286, 292, 456, 459, 481, 483, 573, 600], "ζ = 1/2": [77, 91, 105, 106, 122, 122, 129, 130, 175, 177, 179, 181, 192, 200, 200, 202, 203, 208, 212, 213, 216, 227, 228, 230, 235, 242, 249, 277, 287, 298, 464, 465, 479, 482, 576, 595]}, "(ζ, ζ, 0)": {"ζ = 0": [0, 0, 0, 96, 102, 102, 145, 145, 153, 165, 165, 177, 177, 199, 199, 207, 207, 214, 215, 215, 243, 243, 244, 246, 246, 259, 262, 262, 286, 295, 450, 450, 486, 486, 569, 604], "ζ = 1/3": [78, 102, 102, 111, 111, 130, 151, 155, 155, 168, 185, 185, 189, 189, 193, 193, 211, 215, 216, 217, 217, 223, 229, 230, 230, 243, 258, 258, 292, 292, 464, 471, 471, 489, 586, 586], "ζ = 1/2": [77, 91, 105, 106, 122, 122, 129, 130, 175, 177, 179, 181, 192, 200, 200, 202, 203, 208, 212, 213, 216, 227, 228, 230, 235, 242, 249, 277, 287, 298, 464, 465, 479, 482, 576, 595]}, "(0, 0, ζ)": {"ζ = 0": [0, 0, 0, 96, 102, 102, 145, 145, 153, 165, 165, 177, 177, 199, 199, 207, 207, 214, 215, 215, 243, 243, 244, 246, 246, 259, 262, 262, 286, 295, 450, 450, 486, 486, 569, 604], "ζ = 1/4*": [36, 36, 65, 93, 93, 106, 146, 146, 150, 164, 164, 183, 183, 197, 202, 208, 208, 210, 210, 212, 220, 245, 245, 246, 246, 260, 260, 274, 276, 304, 453, 453, 486, 486, 574, 600], "ζ = 1/2": [67, 67, 72, 72, 92, 121, 148, 148, 148, 163, 163, 193, 193, 196, 198, 202, 202, 203, 208, 208, 209, 246, 246, 247, 247, 257, 257, 270, 281, 310, 455, 455, 486, 486, 579, 597]}}, "density_of_states": {"bin_width_cm-1": 40, "percent_of_modes": [0, 3, 12, 9, 17, 25, 13, 4, 0, 0, 0, 7, 4, 0, 5, 0]}, "mean_frequency_cm-1": 243, "mean_frequency_by_element_cm-1": {"Gd": 113, "Fe": 214, "B": 489}, "debye_temperature_of_the_mean_frequency_K": 466, "widest_gap_cm-1": 140, "branch_groups": [{"branches": 30, "range_cm-1": [0, 310], "kinetic_energy_percent": {"Fe": 79, "Gd": 20}}, {"branches": 4, "range_cm-1": [450, 493], "kinetic_energy_percent": {"B": 93}}, {"branches": 2, "range_cm-1": [569, 604], "kinetic_energy_percent": {"B": 93}}], "zero_point_energy_meV_per_atom": 45.2, "vibrational_free_energy_meV_per_atom": {"50 K": 45, "100 K": 43, "200 K": 30, "298 K": 7, "600 K": -102, "1000 K": -305}, "vibrational_entropy_J_per_K_mol_atoms": {"50 K": 1.6, "100 K": 6.9, "200 K": 17.8, "298 K": 26.1, "600 K": 42.3, "1000 K": 54.7}, "isochoric_heat_capacity_J_per_K_mol_atoms": {"50 K": 4.0, "100 K": 11.8, "200 K": 19.2, "298 K": 21.9, "600 K": 24.1, "1000 K": 24.6}, "isochoric_specific_heat_at_298_K_J_per_g_K": 0.335, "mean_on_site_force_constant_N_per_m": {"Gd": 132, "Fe": 163, "B": 158}, "rms_displacement_along_one_axis_at_298_K_Å": {"Gd": 0.07, "Fe": 0.066, "B": 0.075}, "rms_displacement_along_one_axis_at_0_K_Å": {"Gd": 0.032, "Fe": 0.039, "B": 0.059}, "rms_displacement_by_axis_at_298_K_Å": {"Gd": {"c": 0.072, "perpendicular to c": 0.069}, "Fe": {"c": 0.064, "perpendicular to c": 0.066}, "B": {"c": 0.069, "perpendicular to c": 0.078}}}, "ground_state": {"method": "r²SCAN", "program": "dft", "energy_above_hull_meV_per_atom": 0, "magnetic_order": "ferrimagnetic"}, "notes_on_the_results": {"notes": ["The zone's boundary is listed only where a wave doubles the cell. The softest mode there has 52% of its kinetic energy on Gd and 45% on Fe, and moves the atoms mostly perpendicular to c. Gd moves furthest."]}, "run_times": {"this_property": ["r²SCAN single point, 32 runs (spin-polarised): from 22 s (12 atoms, 648 k-points) to 29 min (36 atoms, 6×6×6 k-mesh) on 16 vCPUs (Intel Xeon), summing to 3.8 h.", "r²SCAN single point, 13 runs (72 atoms, 108 k-points, spin-polarised): 11 to 22 min each on 32 vCPUs (Intel Xeon), summing to 3.4 h.", "phonopy, phonon spectrum and thermal properties from given force constants (12 atoms): 2 s on 4 vCPUs (Intel Xeon).", "phonopy, phonon density of states from given force constants (12 atoms): 2 s on 4 vCPUs (Intel Xeon).", "phonopy, phonon dispersion from given force constants (12 atoms): 1 s on 4 vCPUs (Intel Xeon).", "Together these used 170 vCPU-hours."]}}